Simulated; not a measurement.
{"formula": "Sc4CoIr2Zn", "space_group": "R-3m", "property": "magnetic ground state among collinear orders", "method": {"name": "r²SCAN", "program": "dft", "known_error": "On metals of V to Ni other than oxides and halides in our tests, it told rightly whether a magnet has a net moment or is an antiferromagnet in 82 of 96, made strong magnets' net moments 14% too large on average, and gave moments to 13 of 22 that have no magnetic order. Its competing phases and elements may have used any of our builds. Put on one zero, their energies agreed within 0.13 meV per atom in nine of ten, but about one magnetic run in fifty ended in another state."}, "notes": ["The moments are spins alone, and a site's is that within a sphere whose radius is about 0.4 of its atom's shortest bond.", "A label such as Sc1 counts that element's sites, in the structure's order.", "The values with spin–orbit coupling rest on a further run, with no atom moved and the spins started along c. All the others leave it out.", "r²SCAN puts the magnetic metals Cr, Fe and Co too low in energy beside many of their compounds, so one that has been made can seem unstable, most of all where that element is among its competing phases.", "Plain r²SCAN's moments in the antiferromagnetic metals that we tested were about right where the measured ones are large, but 1 to 2 μB too high where those are about 2 μB or less. Plain r²SCAN also gives moments, small or large, to many metals that have no magnetic order."], "caution": "Some of these results are doubtful; see the notes after them.", "structure": {"cell": {"a": 4.559, "c": 22.362}, "sites": [["Sc", "6c", 0, 0, 0.1221], ["Sc", "6c", 0, 0, 0.3726], ["Co", "3a", 0, 0, 0], ["Ir", "6c", 0, 0, 0.2493], ["Zn", "3b", 0, 0, 0.5]], "relaxed_in": "r²SCAN", "starting_structure": "a calculated one from the Alexandria database"}, "values": {"magnetic_order": "antiferromagnetic", "kind_of_order_is_decided_in_this_method": true, "net_moment_μB_per_formula_unit": 0.0, "site_moments_μB": {"Sc1": [0.06, -0.06], "Sc2": [0.14, -0.14], "Co": [1.43, -1.43], "Ir": [0.13, -0.13]}, "with_spin_orbit": {"sizes_of_spin_moments_μB": {"Co": 1.45}}, "without_it_on_the_same_k_points": {"sizes_of_spin_moments_μB": {"Co": 1.44}}, "list_of_orders": [{"order": "the ground state's order (spins opposed in none of the Co–Co pairs at 4.56 Å and all at 7.91 Å)", "energy_meV_per_magnetic_atom": -51}, {"order": "spins opposed in 2/3 of the Co–Co pairs at 4.56 Å and 1/3 at 7.91 Å", "energy_meV_per_magnetic_atom": -40}, {"order": "spins opposed in 2/3 of the Co–Co pairs at 4.56 Å and 2/3 at 7.91 Å", "energy_meV_per_magnetic_atom": -6.6}, {"order": "parallel spins", "energy_meV_per_magnetic_atom": 0}]}, "ground_state": {"method": "r²SCAN", "program": "dft", "energy_above_hull_meV_per_atom": 8}, "notes_on_the_results": {"notes": ["By their coarse meshes of k-points, the list's energies can be several meV off.", "Spins are parallel out to 4.56 Å, and opposed in half of the Co–Co pairs at 7.90 Å and in half at 9.12 Å. The spins form alternating (001) layers, 7.5 Å apart.", "This is the lowest state found from five collinear starts. The list's distances and energies, per Co, are from rougher runs with fewer k-points, on the structure relaxed from parallel spins. With the two compared states relaxed and with the full k-points, this state lies 52 meV per Co below parallel spins. The list leaves out the state without moments, which lies at +152."]}}